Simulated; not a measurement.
{"formula": "AgInSe2", "space_group": "I-42d", "property": "relaxed structure and ground state", "method": {"name": "B3LYP", "program": "dft", "in_general": "The crystal is relaxed with density functional theory in a plane-wave PAW code, using B3LYP, a hybrid functional that was fitted to molecules, with a fifth of exact exchange, with spin. DFT starts from a learned potential's guess (PET-MAD or PET-OMat) where that lies near the starting structure, and from the starting structure too where the guess goes far. A few collinear magnetic orders are tried wherever a moment survives, and the relaxation keeps the starting symmetry unless such an order lowers it. All this is at 0 K, for perfectly ordered crystals, without zero-point energy, spin–orbit coupling, a Hubbard U or long-range dispersion forces. Here r²SCAN relaxes each crystal first and searches its magnetic orders. B3LYP then relaxes it again on a coarser k-mesh, and its energy is corrected to the usual mesh by the change that r²SCAN shows between the two. In HSE06, where we tested it, that leaves an error of about 2 meV per atom in an insulator, and up to 20 in a metal. Where both functionals give a crystal no moments and a gap of over 0.15 eV, and r²SCAN shows that the coarser mesh displaces its structure, that is corrected in the same way."}, "structure": {"cell": {"a": 6.279, "c": 12.107}, "sites": [["Ag", "4a", 0, 0, 0], ["In", "4b", 0, 0, 0.5], ["Se", "8d", 0.2623, 0.25, 0.125]], "relaxed_in": "B3LYP", "starting_structure": "a measured one from the Crystallography Open Database", "before_relaxation": {"space_group": "I-42d", "cell": {"a": 6.104, "c": 11.712}, "sites": [["Ag", "4a", 0, 0, 0], ["In", "4b", 0, 0, 0.5], ["Se", "8d", 0.2585, 0.25, 0.125]]}}, "values": {"volume_Å3_per_atom": 29.83, "density_g_per_cm3": 5.3, "formation_energy_eV_per_atom": -0.594, "band_gap_eV": 1.08, "least_direct_gap_eV": 1.08, "magnetic_order": "none"}, "measured": ["Measured at an unlisted temperature: a = 6.104 Å and c = 11.712 Å (Japanese Journal of Applied Physics 19, 85, 1980; COD 1509409). The relaxed volume is 9.4% larger. In the measured cell, the relaxed fractional coordinates put every atom within 0.03 Å of its measured place."], "notes_on_the_results": {"notes": ["Relaxed AgInSe₂: space group I-42d, 8 atoms in the primitive cell, 29.83 Å³ per atom, 5.30 g/cm³", "Neighbours: Ag has 4 Se at 2.73 Å [AgSe₄ tetrahedron]. In has 4 Se at 2.64 Å [InSe₄ tetrahedron]. Se has 2 In at 2.64 Å and 2 Ag at 2.73 Å.", "Formation energy: −0.594 eV per atom, from fcc Ag (space group Fm-3m), tetragonal In (space group I4/mmm) and trigonal Se (space group P3_121).", "Magnetism: no moments. No lower state with moments came from a search in r²SCAN, or from a start with high spins in B3LYP.", "r²SCAN had relaxed the crystal to 28.09 Å³ per atom.", "Band gap (B3LYP): 1.08 eV, direct, at Γ. On this structure r²SCAN's gap is 0.37 eV, and direct."]}, "run_times": {"this_calculation": ["r²SCAN single point, 7 runs (8 atoms): from 7 s (75 k-points, light settings) to 30 s (75 k-points, spin-polarised) on 4 vCPUs (Intel Xeon), summing to 2.1 min.", "r²SCAN relaxation (8 atoms, 75 k-points, 4 steps): 41 s on 4 vCPUs (Intel Xeon).", "B3LYP single point, 5 runs (8 atoms): from 26 s (32 k-points) to 52 s (32 k-points, spin-polarised) on 16 vCPUs (AMD EPYC), summing to 3.1 min.", "PBEsol+U single point (8 atoms, 16 k-points, spin-polarised): 9 s on 4 vCPUs (Intel Xeon).", "B3LYP relaxation (8 atoms, 32 k-points, 5 steps): 1.8 min on 16 vCPUs (AMD EPYC).", "r²SCAN single point with band energies, 3 runs (8 atoms, 5×5×5 k-mesh): from 18 s (bands at 3 k-points) to 44 s (bands at 61 k-points) on 4 vCPUs (Intel Xeon), summing to 80 s.", "Together these used 95 vCPU-minutes."]}}